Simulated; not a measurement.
{"formula": "Ba2MgSnS5", "space_group": "Cmc2_1", "property": "lattice thermal conductivity", "of": {"temperature_K": 600}, "method": {"name": "the phonons' Boltzmann equation with three-phonon, four-phonon and isotope scattering, and wave-like tunnelling between branches, on forces from r²SCAN+rVV10", "program": "The DFT code, phono3py 4.13 and FourPhonon 1.3, with our own scripts for the force constants", "known_error": "In our tests near 300 K, some in PBEsol, crystals that were too anharmonic for this method or had imaginary modes came out at 0.3 to 4 times the measured value."}, "notes": ["The crystal is taken as perfectly ordered, and any mixing of its elements on one kind of site, as in a solid solution, would usually lower the conductivity, and greatly if their masses differ widely.", "An element's sites are numbered in the order in which the structure lists them.", "Wavevectors q are in the reciprocal axes of the conventional cell.", "The values leave out spin–orbit coupling."], "caution": "Some of these results are doubtful; see the notes after them.", "structure": {"cell": {"a": 3.997, "b": 18.593, "c": 12.55}, "sites": [["Ba", "4a", 0, 0.1267, 0], ["Ba", "4a", 0, 0.133, 0.3701], ["Mg", "4a", 0, 0.2245, 0.65], ["Sn", "4a", 0, 0.4377, 0.2373], ["S", "4a", 0, 0.0397, 0.6259], ["S", "4a", 0, 0.2941, 0.0266], ["S", "4a", 0, 0.3156, 0.2979], ["S", "4a", 0, 0.3535, 0.6817], ["S", "4a", 0, 0.4984, 0.4029]], "relaxed_in": "r²SCAN+rVV10", "starting_structure": "a calculated one from the Alexandria database"}, "values": {"conductivity_W_per_m_K": null}, "ground_state": {"method": "r²SCAN+rVV10", "program": "dft", "energy_above_hull_meV_per_atom": 72, "magnetic_order": "none"}, "notes_on_the_results": {"notes": ["The conductivity isn't settled, since at 600 K the calculated widths of its phonons are on average 9.9% of their frequencies, and we trust this perturbation theory only up to 8%. The fitted force constants give no imaginary phonon.", "The solution itself came to 0.60 W/(m K), as a mean over directions. That and the figures below may be far off, and count as no values. In our tests, crystals that were too anharmonic mostly came out at 0.4 to 0.9 times their measured conductivities, but CuI at 4 times. The force constants were fitted to the forces in 78 randomly displaced supercells, with Born charges found by perturbation theory with r²SCAN.", "By direction, the solution came to 0.92 W/(m K) along a, 0.41 along b and 0.48 along c.", "The heat capacity is 1.57 MJ/(m³ K). In displacements as large as classical thermal motion's, the cubic forces are 28% of the harmonic ones. The strongest bonds set that figure, which says little of a loosely held atom. Over all the modes, most of which carry little heat, the phonons' widths are on average 9.9% of their frequencies. Four-phonon collisions make 23% of the scattering of those that carry the heat.", "Half of the heat is carried by phonons below 39 cm⁻¹, and nine tenths below 160, in a spectrum that reaches 384. Half is carried by free paths of over 3.8 nm, in modes that hold 1.2% of the heat capacity. Half is carried by phonons that are faster than 1.9 km/s, and half by those that live longer than 2.0 ps. These medians follow whichever modes still carry the heat, so more scattering can raise them. Those figures are of the mean over directions. In the worst one, half of the heat is carried by modes that hold 0.07% of the heat capacity, and the carriers' velocities have a median component that way of 2.1 km/s, and their lifetimes a median of 6.1 ps. In the best, those are 2.9%, 1.4 km/s and 1.3 ps.", "By frequency, in steps of 50 cm⁻¹ from zero, the shares of the heat are 58, 24, 7, 4, 2 and 2%, with 4% above 300. By branch, counted from the lowest at each wavevector, the first 6 carry 25, 13, 20, 2, 3 and 2%, and the other 48 together 36%.", "These are the 8 modes with the largest shares of the heat on this mesh of 390 wavevectors, each with its number of equivalent wavevectors, its frequency, speed and lifetime, and their joint share: branch 3 at q = (0, 1/3, 0), ×2, 20 cm⁻¹, 3.3 km/s, 15 ps, 3.8%; branch 3 at q = (0, 0, 1/5), ×2, 22 cm⁻¹, 3.9 km/s, 11 ps, 3.4%; branch 3 at q = (0, 1/3, 1/5), ×4, 31 cm⁻¹, 3.6 km/s, 6.2 ps, 3.2%; branch 1 at q = (0, 1/3, 0), ×2, 13 cm⁻¹, 2.1 km/s, 24 ps, 2.6%; branch 1 at q = (0, 0, 1/5), ×2, 12 cm⁻¹, 2.1 km/s, 27 ps, 2.5%; branch 3 at q = (1/13, 0, 0), ×2, 30 cm⁻¹, 4.4 km/s, 4.7 ps, 2.4%; branch 1 at q = (1/13, 0, 0), ×2, 16 cm⁻¹, 2.5 km/s, 15 ps, 2.4%; branch 1 at q = (0, 1/3, 1/5), ×4, 15 cm⁻¹, 1.9 km/s, 14 ps, 1.9%. The modes nearest Γ also stand for the longer waves that the mesh misses, so their shares, and those of the lowest frequencies, depend on the mesh. The four-phonon rates are sampled at random, so the lifetime and share of a mode that is scattered mostly that way can be far off.", "It would be 23% higher without four-phonon scattering, the same with one isotope of each element, and 2% lower by relaxation times, which treat every collision as resisting the flow. Tunnelling between modes gives 39% of it, or 0.24 W/(m K), which is left out of the shares of the heat above. Our own correction for the longest sound waves, which phono3py's mesh samples poorly, gives 8% of the conductivity. In grains of 100 nm, whose walls scatter every phonon, it is 0.56 W/(m K), or 93% as much. That includes 0.24 W/(m K) of tunnelling, which was calculated again with the walls' scattering added to the modes' widths. Of the heat in those grains, tunnelling aside, half is carried below 47 cm⁻¹ and nine tenths below 175, and the lowest three branches carry 52%. With tunnelling, the conductivity within such a grain is 0.89 W/(m K) along a, 0.36 along b and 0.44 along c. Tunnelling isn't calculated again for the mean values without four-phonon scattering and with one isotope of each element, but is held at 0.24 W/(m K).", "By the fitted force constants, the lowest optical mode at Γ is 48 cm⁻¹, moving the atoms mostly along b, with 69% of its kinetic energy on Ba (48% on Ba2 and 20% on Ba1), 17% on Sn and 15% on S; and the lowest mode of the waves that double the cell, at q = (0, 0, 1/2), is 28 cm⁻¹, moving the atoms mostly along b, with 51% of its kinetic energy on Ba (30% on Ba2 and 22% on Ba1), 24% on S and 21% on Sn. Under 40 cm⁻¹ the fit can be off by tens of cm⁻¹, and can hide a weak instability. A mode can be low because its atoms are heavy, so these shares needn't show which atom is held most loosely.", "At 600 K its phonons are strongly damped. Heat then also shifts their frequencies, which is left out, and can change the value by a third or more.", "A separate calculation of its harmonic spectrum, by frozen waves, found no imaginary mode at its own wavevectors.", "The remaining notes are on the crystal's structure and ground state.", "At its size, the gap in r²SCAN+rVV10 is typically 20 to 40% too narrow, by our tests, and can be under half the real one."]}, "run_times": {"this_property": ["Drawing of randomly displaced supercells: 2 s on 4 vCPUs (Intel Xeon).", "r²SCAN+rVV10 single point, 82 runs: from 11 s (72 atoms, 4 k-points) to 40 s (90 atoms, 2×2×2 k-mesh) on 16 vCPUs, summing to 24 min.", "r²SCAN DFPT permittivity and Born charges with their ground state (18 atoms, 80 k-points, 270-point k-mesh for the density and further k-points of its own for the field's response): 2.6 min on 16 vCPUs (AMD EPYC).", "phono3py and FourPhonon, phonon Boltzmann transport with three-phonon scattering and randomly sampled four-phonon processes, after a fit of force constants to given forces (18 atoms, 390 three-phonon q-points): 5.2 min on 16 vCPUs (Intel Xeon).", "Together these used 8.5 vCPU-hours."]}}